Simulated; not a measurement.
{"formula": "ZnMn2F6", "space_group": "P4_2/mnm", "property": "dielectric response", "method": {"name": "r²SCAN+U (U = 1.7 eV on Mn) finite displacements for the vibrations and the Born charges, by forces and Berry phases, and HSE06 perturbation theory for the electronic permittivity, at 0 K, in its magnetic order", "program": "dft", "known_error": "In our tests of this method on magnetic insulators in which HSE06 gave a value, most of them with a U, the electronic permittivity was typically 5% from the measured one (12 crystals, whose mean errors reached 10%), and the static one typically 7% (15, many measured at room temperature, whose mean errors reached 21%)."}, "notes": ["Perturbation theory here doesn't take r²SCAN with spin, so the electronic permittivity is HSE06's, on the same structure.", "The indices and the reflectance, at normal incidence, hold well below the gap and above the vibrations, and the polarisability is by Clausius and Mossotti's relation. A single permittivity is a mean over directions, and the single index and the reflectance follow from the mean electronic permittivity. The principal indices are listed lowest first, and the birefringence is their spread.", "Tensors have x along a and y in the plane of a and b, and a Born tensor is that of the atom at its site's listed position, with a row for each direction of the field. An element's sites are numbered in the structure's order.", "The listed frequencies are harmonic, at Γ and transverse, with each degenerate set given once. Stability away from Γ wasn't calculated.", "The remaining notes are on the crystal's structure and ground state.", "In our tests on five chlorides and bromides, the gap in r²SCAN with a U was up to 1.5 eV too narrow. We have tested no fluoride, whose gap may be several eV too narrow.", "r²SCAN+U can choose the wrong magnetic order, or give one to a crystal that really has none."], "structure": {"cell": {"a": 4.827, "c": 9.751}, "sites": [["Zn", "2a", 0, 0, 0], ["Mn", "4e", 0, 0, 0.3337], ["F", "4f", 0.2968, 0.2968, 0], ["F", "8j", 0.3077, 0.3077, 0.3392]], "relaxed_in": "r²SCAN+U (U = 1.7 eV on Mn)", "starting_structure": "a calculated one from the Alexandria database"}, "values": {"static_permittivity": 7.45, "electronic_permittivity": 2.29, "ionic_permittivity": 5.16, "refractive_index": 1.51, "principal_refractive_indices": [1.502, 1.502, 1.533], "birefringence": 0.031, "reflectance_below_the_gap": 0.042, "electronic_polarisability_Å3_per_formula_unit": 8.14, "static_permittivity_tensor": [[7.92, 0, 0], [0, 7.92, 0], [0, 0, 6.5]], "electronic_permittivity_tensor": [[2.26, 0, 0], [0, 2.26, 0], [0, 0, 2.35]], "born_charges_e": [{"site": "Zn", "mean": 2.29, "tensor": [[2.23, 0.15, 0], [0.15, 2.23, 0], [0, 0, 2.42]]}, {"site": "Mn", "mean": 2.35, "tensor": [[2.27, 0.16, 0], [0.16, 2.27, 0], [0, 0, 2.51]]}, {"site": "F1", "mean": -1.16, "tensor": [[-1.13, -0.43, 0], [-0.43, -1.13, 0], [0, 0, -1.23]]}, {"site": "F2", "mean": -1.17, "tensor": [[-1.13, -0.42, -0.01], [-0.42, -1.13, -0.01], [0, 0, -1.24]]}], "infrared_active_frequencies_cm-1": [88, 144, 160, 200, 236, 252, 290, 299, 340, 357, 368, 458], "permittivity_that_each_adds": [0.0, 0.72, 1.95, 0.02, 0.0, 0.05, 1.38, 0.01, 0.0, 0.03, 1.0, 0.0], "other_optical_frequencies_cm-1": [52, 85, 108, 118, 124, 140, 185, 196, 201, 206, 208, 231, 236, 239, 293, 322, 326, 335, 345, 351, 364, 449, 453, 465, 491], "highest_polar_longitudinal_frequency_cm-1": 501}, "ground_state": {"method": "r²SCAN+U", "program": "dft", "energy_above_hull_meV_per_atom": 3, "magnetic_order": "antiferromagnetic"}, "notes_on_the_results": {"notes": ["Of the 5.16 that the ions add to the mean permittivity, 1.95 comes from the vibration at 160 cm⁻¹ (kinetic energy 78% F and 15% Zn), 1.38 from that at 290 cm⁻¹ (60% F and 32% Mn) and 1.00 from that at 368 cm⁻¹ (85% F and 11% Mn). The lowest vibration that adds 0.1 or more is at 144 cm⁻¹ (76% F and 20% Mn), and adds 0.72. The polar vibrations' mean frequency, weighted by what each adds and taken over inverse squares, is 194 cm⁻¹.", "The lowest optical vibration's kinetic energy is 100% F, and the highest one's 99% F.", "The structure's symmetry forbids piezoelectricity.", "For comparison, the crystal was relaxed again and calculated wholly in PBEsol, with a U of 3.9 eV on Mn. Its volume there is 0.6% larger. Its gap on the k-mesh is then 3.18 eV. That gives a mean electronic permittivity of 2.52 and a static one of 8.04, with the lowest vibration at 55 cm⁻¹. That relaxation, and any run in PBEsol with phonons or Berry phases, count in this record's times, but not in its values."]}, "run_times": {"this_property": ["r²SCAN+U finite-difference Γ-point phonons with their ground state (18 atoms, 75 k-points, spin-polarised): 3.3 min on 16 vCPUs (AMD EPYC).", "r²SCAN+U single point with Berry-phase polarisation, 3 runs (18 atoms, 75 k-points, spin-polarised): 20 to 28 s each on 4 vCPUs (AMD EPYC), summing to 75 s.", "r²SCAN+U single point with Berry-phase polarisation, 10 runs (18 atoms, 75 k-points, spin-polarised): 11 to 26 s each on 16 vCPUs (AMD EPYC), summing to 2.6 min.", "HSE06 single point (18 atoms, 18 k-points, spin-polarised): 26 s on 16 vCPUs (Intel Xeon).", "HSE06 DFPT permittivity and Born charges with their ground state (18 atoms, 18 k-points, further k-points of its own for the field's response, spin-polarised): 3.6 min on 16 vCPUs (AMD EPYC).", "PBEsol+U single point, 2 runs (18 atoms, spin-polarised): 14 s (75 k-points) and 35 s (192 k-points) on 4 vCPUs (AMD EPYC).", "PBEsol+U relaxation (18 atoms, 75 k-points, spin-polarised, 5 steps): 11 s on 16 vCPUs (AMD EPYC).", "PBEsol+U single point with band energies (18 atoms, 192 k-points, bands at 46 k-points, spin-polarised): 16 s on 16 vCPUs (AMD EPYC).", "PBEsol+U single point with band energies (18 atoms, 192 k-points, bands at 13 k-points, spin-polarised): 34 s on 4 vCPUs (AMD EPYC).", "PBEsol+U DFPT Γ-point phonons, permittivity and Born charges with their ground state (18 atoms, 75 k-points, further k-points of its own for the field's response, spin-polarised): 82 s on 16 vCPUs (AMD EPYC).", "Together these used 3.3 vCPU-hours."]}}